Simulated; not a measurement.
{"formula": "Ba2La2ZnW2O12", "space_group": "R-3", "property": "band gap under pressure", "method": {"name": "r²SCAN, from cells of slightly less and more volume with the shape and atoms relaxed, at 0 K", "program": "dft", "known_error": "In our tests of r²SCAN on nine mostly stiff crystals without moments, the gap's dE/d ln V was on average 1.0 eV from the measured one and its dE/dP 7 meV per GPa, though a soft crystal's error per GPa can be many times that."}, "notes": ["The slopes leave out spin–orbit coupling, which can change them.", "The remaining notes are on the crystal's structure and ground state.", "In a wide-gap oxide of Ti, V, Nb, Ta, Mo or W, the gap in r²SCAN is typically 0 to 15% below the measured edge of absorption, by our tests."], "caution": "Some of these results are doubtful; see the notes after them.", "structure": {"cell": {"a": 5.698, "c": 27.456}, "sites": [["Ba", "6c", 0, 0, 0.1338], ["La", "6c", 0, 0, 0.293], ["Zn", "3a", 0, 0, 0], ["W", "6c", 0, 0, 0.4185], ["O", "18f", 0.0084, 0.4662, 0.1175], ["O", "18f", 0.0283, 0.4476, 0.2949]], "relaxed_in": "r²SCAN", "starting_structure": "a calculated one from the Open Quantum Materials Database"}, "values": {"gap_slope_with_pressure_meV_per_GPa": -1.6, "gap_slope_with_log_volume_eV": 0.18, "least_direct_gap_slope_with_log_volume_eV": 0.21, "hydrostatic_bulk_modulus_GPa": 112}, "ground_state": {"method": "r²SCAN", "program": "dft", "energy_above_hull_meV_per_atom": 4, "band_gap_eV": 3.66, "band_gap_with_spin_orbit_eV": 3.59, "magnetic_order": "none"}, "notes_on_the_results": {"notes": ["With 2% less and more volume (steps of 0.02 in ln V), and the shape and atoms relaxed, the pressure changes by +2.37 and −2.11 GPa, which is a bulk modulus of 112 GPa. Each 1% of volume changes a by 0.26% and c by 0.48%.", "The r²SCAN gap changes by −6 meV when squeezed and by +2 meV when stretched, so dE/d ln V is 0.18 eV and dE/dP is −1.6 meV per GPa. The two sides differ, so that slope is rough.", "The least direct gap changes by −7 meV when squeezed and by +1 meV when stretched, so its dE/d ln V is 0.21 eV and its dE/dP is −1.9 meV per GPa. The two sides differ, so that slope is rough.", "A slope of under 1 eV in the volume is within the method's error, so even its sign is unsure."]}, "run_times": {"this_property": ["r²SCAN relaxation in a fixed cell, 5 runs (19 atoms, 196 k-points): from 11 s (4 steps) to 21 s (5 steps) on 16 vCPUs (AMD EPYC), summing to 82 s.", "r²SCAN single point with band energies, 3 runs (19 atoms, 32 k-points, bands at 38 k-points): 11 s each on 4 vCPUs, summing to 33 s.", "Together these used 24 vCPU-minutes."]}}